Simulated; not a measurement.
{"material": "amorphous SiO₂/largely crystalline HfO₂ with an oxide layer of 50% Nd and 50% Sc, at 3.6×10¹⁴ cations/cm²", "family": "thinner and thicker dipole layers between amorphous silica and largely crystalline hafnia", "design": {"dopant": "Sc", "codopant": "Nd", "share": 50, "cations": 4}, "added_cations_1e14_per_cm2": {"Nd": 1.81, "Sc": 1.81}, "method": "Learned potentials made this structure. NEP89 quenched the two films, and PET-MAD relaxed them, and then, with every mass set to 25 u, melted the middle of the stack at 5000 K, held it at 3200 K for 4.5 ps, cooled it to 1400 K in 9 ps and then to 100 K, and relaxed it. r²SCAN in our DFT code at 500 eV (PAW, Γ point, dipole correction) then relaxed it for up to 12 steps, towards 0.12 eV/Å. Atoms tagged 0 stayed where the potentials put them, and those tagged 2 moved as one body. The undoped stacks' and crystalline oxides' values were calculated beforehand in our DFT code, with the same PAW files. A threshold shift is the vacuum step of a blank, which is the same stack with a layer of HfO₂, less this stack's. The learned potential is poor for open 4f shells, so it melted La in place of Nd, and only the DFT relaxation tells the two apart. There Nd is trivalent, with its 4f electrons held in the core, so their levels are left out of the gap. The blank's layer has as many cations as this one. What HSE06 adds to the blank is taken from a blank with eight. No cell was tested for whether bonds still join the silica to the hafnia.", "check_against_measurements": "At this dose the method failed its check. With La, Al and Y, mean shifts from the blank were 0.165 V off, where predicting no shift gives 0.166, though the three came out in the measured order. From the stack with no layer, which wasn't the check's zero, they were 0.05 V off. The measured values were interpolated or scaled from other doses, and the other elements and quantities are unchecked at this one. No measured shift was compared for Nd. Measured with Sc alone, in other stacks: −0.05 V for a whole film of its oxide, with fixed charge taken out (Adachi et al., ECS Transactions 11(4), 157, 2007).", "limits": "There is no silicon channel, gate metal or fixed charge, and the layer was put at the interface by hand. The potentials have no explicit long-range electrostatics. PET-MAD's energies favour large dipoles more than r²SCAN's do, so it probably exaggerates differences between layers. The slab's free faces can set its gap. The melt's height is fixed by an assumed volume for each oxide, which the added thickness mostly repeats.", "note": "This is one small glass. Its step scatters from glass to glass by 0.6 to 1.2 V, depending on the layer, so only the mean of many is a prediction. A state's shares are as our DFT code divides it among the atoms, and another division would give other shares.", "caution": "Some of these results are doubtful; see the notes after them.", "zero_of_the_shifts": "The blank only adds HfO₂ to HfO₂, which should shift nothing, yet its vacuum step lies 0.21 ± 0.05 V from that of the stack with no layer, for an unknown cause. So the zero of these shifts is unsure by about that much, and those from the blank were mostly more negative than the measured ones.", "threshold_shift_of_all_cells_V": {"mean": -0.239, "standard_error": 0.07, "cells": 127, "mean_from_the_stack_with_no_layer": -0.028}, "r2SCAN": {"vacuum_step_hafnia_less_silica_eV": -0.937, "slab_gap_eV": 4.242, "highest_filled_state_shares": {"O": 0.95, "Si": 0.0, "Hf": 0.05, "Sc": 0.0, "Nd": 0.0}, "lowest_empty_state_shares": {"O": 0.27, "Si": 0.01, "Hf": 0.1, "Sc": 0.59, "Nd": 0.03}, "threshold_shift_V": -0.123, "largest_force_left_eV_per_angstrom": 0.116, "dopants": {"Nd": {"effective_coordination_number": 6.12, "oxygen_bond_angstrom": 2.501, "share_of_its_oxygens_on_Si": 0.62, "share_of_its_oxygens_on_Hf": 0.69}, "Sc": {"effective_coordination_number": 4.03, "oxygen_bond_angstrom": 2.023, "share_of_its_oxygens_on_Si": 0.71, "share_of_its_oxygens_on_Hf": 0.14}}, "Si_O_Si_bridges": 41, "oxygens_on_one_Si": 15, "O_O_bonds": 0}, "structure_from_the_learned_potentials": {"cell_angstrom": [10.5, 10.5, 28.0], "elements": "O O Si O O O O Si Si O O Si O O O Si O O Si Si Si O O Si O O O Si O O Si Si O O O O O Si Si O O O Si Si O O Si O O Si O O O O O O O O O Si O Si Si O O O O Si Si O O Si Hf O O O Hf Hf O O O Hf O Hf O Hf Hf O O Hf Hf O O O O Hf O O O O Hf Hf O Hf Hf O O O O O O O O O Hf Hf Hf Hf O O O O O Hf O O Hf O O O O Hf O O O Hf Hf O O O Hf O O O O Sc O O Nd O Sc Nd O O", "tags": "1000101110101100011011011111001100111011010100010001010111100101000010001122121211112122222221222112121221121122111212221221111111121222112212211111111111", "positions_angstrom": [[8.056, 6.436, 11.957], [0.514, 7.755, 8.132], [7.578, 5.099, 6.171], [5.448, 2.96, 7.525], [0.113, 2.241, 12.302], [6.96, 9.418, 5.953], [8.877, 8.68, 14.68], [8.852, 5.592, 10.792], [2.855, 0.392, 9.662], [1.35, 4.02, 5.586], [2.689, 2.026, 12.48], [0.034, 3.964, 6.571], [1.509, 1.039, 10.309], [5.175, 6.348, 13.534], [3.249, 5.728, 5.816], [6.077, 6.374, 8.424], [7.47, 6.648, 5.597], [10.152, 4.946, 11.609], [1.476, 2.184, 11.436], [3.808, 7.034, 6.581], [6.563, 3.473, 10.445], [7.797, 4.522, 10.215], [5.039, 7.69, 5.752], [3.269, 1.558, 13.927], [1.919, 5.176, 12.743], [7.412, 8.568, 12.655], [7.335, 2.11, 10.016], [7.826, 8.921, 15.954], [6.71, 7.757, 7.857], [0.316, 5.029, 7.762], [7.843, 0.724, 9.371], [3.36, 9.6, 12.335], [4.504, 6.445, 7.955], [2.979, 3.756, 7.658], [7.697, 10.113, 10.554], [3.702, 10.305, 10.911], [9.582, 6.343, 9.573], [4.164, 3.02, 8.482], [8.502, 7.436, 13.418], [1.668, 3.566, 10.634], [4.05, 3.232, 5.334], [1.609, 6.014, 9.998], [5.555, 2.891, 5.918], [9.78, 1.362, 13.399], [9.461, 0.794, 8.765], [3.743, 1.508, 8.89], [9.966, 0.881, 7.235], [4.498, 8.478, 12.522], [0.534, 10.145, 6.922], [2.902, 4.169, 6.066], [2.411, 9.718, 8.662], [5.98, 6.455, 10.029], [6.595, 4.036, 5.406], [6.334, 3.531, 12.057], [0.008, 2.388, 6.958], [8.589, 4.479, 16.632], [10.135, 7.309, 13.201], [4.651, 2.37, 14.104], [9.198, 0.033, 12.598], [0.559, 6.25, 8.773], [9.084, 4.483, 6.005], [7.662, 10.147, 12.182], [1.488, 8.949, 7.576], [5.042, 3.646, 9.79], [8.576, 0.774, 6.425], [6.12, 1.372, 5.743], [6.996, 5.216, 7.706], [7.029, 0.372, 6.679], [1.302, 5.015, 11.274], [2.605, 8.134, 6.69], [6.599, 0.377, 8.304], [6.583, 7.89, 6.233], [1.811, 9.214, 17.361], [2.895, 9.27, 19.072], [6.591, 5.556, 22.658], [1.672, 0.308, 20.852], [4.604, 3.625, 18.595], [2.783, 9.055, 21.134], [8.701, 2.434, 13.962], [9.449, 3.807, 20.654], [6.694, 0.698, 12.889], [1.83, 5.35, 17.46], [8.693, 2.079, 18.815], [9.388, 3.976, 18.396], [4.149, 2.058, 22.622], [0.46, 9.126, 13.932], [0.197, 0.305, 22.239], [4.202, 0.309, 20.658], [9.398, 2.058, 22.614], [2.786, 2.058, 21.143], [8.033, 5.556, 21.13], [9.396, 5.561, 22.61], [6.593, 9.051, 22.659], [3.261, 0.249, 16.964], [1.34, 2.056, 22.666], [5.448, 0.303, 22.243], [4.2, 3.805, 20.659], [5.729, 5.262, 18.025], [1.813, 9.158, 12.455], [6.919, 3.804, 20.851], [4.52, 7.056, 18.223], [5.446, 7.303, 22.237], [0.102, 5.882, 18.255], [5.447, 3.804, 22.244], [8.035, 2.055, 21.136], [8.21, 5.552, 19.062], [2.691, 7.276, 17.358], [1.67, 3.806, 20.853], [6.245, 4.103, 15.073], [5.341, 8.863, 18.223], [9.447, 7.305, 20.647], [6.919, 0.305, 20.849], [7.917, 7.512, 16.871], [4.995, 6.695, 16.14], [6.63, 2.58, 13.705], [0.194, 3.806, 22.242], [4.503, 0.142, 18.577], [2.783, 5.558, 21.136], [1.339, 5.559, 22.66], [9.451, 0.31, 20.652], [8.326, 10.246, 16.717], [4.197, 7.304, 20.652], [6.592, 2.052, 22.663], [2.095, 2.013, 17.126], [0.731, 3.482, 17.618], [3.371, 3.818, 16.965], [9.339, 0.172, 18.388], [3.199, 5.426, 19.019], [0.685, 0.616, 17.589], [3.005, 2.082, 18.978], [5.526, 1.897, 18.364], [0.194, 7.306, 22.234], [8.224, 9.091, 19.107], [1.666, 7.306, 20.842], [4.149, 9.054, 22.609], [8.033, 9.055, 21.128], [6.97, 5.565, 16.191], [6.362, 9.009, 15.29], [6.917, 7.305, 20.841], [1.341, 9.053, 22.659], [9.146, 7.331, 18.565], [9.398, 9.057, 22.604], [4.148, 5.559, 22.614], [0.023, 8.735, 18.089], [1.603, 5.347, 15.467], [5.926, 7.104, 11.85], [0.238, 0.585, 14.416], [8.058, 6.251, 14.472], [3.808, 4.711, 14.542], [3.6, 10.475, 13.741], [4.837, 8.067, 14.642], [10.315, 4.989, 14.188], [1.599, 8.736, 15.399], [2.331, 2.167, 15.086]]}, "structure_after_r2SCAN": {"cell_angstrom": [10.5, 10.5, 28.0], "elements": "O O Si O O O O Si Si O O Si O O O Si O O Si Si Si O O Si O O O Si O O Si Si O O O O O Si Si O O O Si Si O O Si O O Si O O O O O O O O O Si O Si Si O O O O Si Si O O Si Hf O O O Hf Hf O O O Hf O Hf O Hf Hf O O Hf Hf O O O O Hf O O O O Hf Hf O Hf Hf O O O O O O O O O Hf Hf Hf Hf O O O O O Hf O O Hf O O O O Hf O O O Hf Hf O O O Hf O O O O Sc O O Nd O Sc Nd O O", "tags": "1000101110101100011011011111001100111011010100010001010111100101000010001122121211112122222221222112121221121122111212221221111111121222112212211111111111", "positions_angstrom": [[8.274, 6.259, 11.909], [0.514, 7.755, 8.132], [7.578, 5.099, 6.171], [5.448, 2.96, 7.525], [0.636, 2.268, 12.496], [6.96, 9.418, 5.953], [9.356, 8.486, 14.486], [8.978, 5.4, 10.729], [3.006, 0.305, 9.669], [1.35, 4.02, 5.586], [3.257, 2.235, 12.327], [0.034, 3.964, 6.571], [1.771, 0.89, 10.55], [5.425, 6.216, 13.416], [3.249, 5.728, 5.816], [6.077, 6.374, 8.424], [7.47, 6.648, 5.597], [10.308, 4.716, 11.449], [1.885, 2.207, 11.46], [3.808, 7.034, 6.581], [6.596, 3.391, 10.455], [7.866, 4.392, 10.16], [5.039, 7.69, 5.752], [3.647, 1.49, 13.74], [2.123, 5.021, 12.558], [7.872, 8.441, 12.525], [7.337, 2.001, 10.074], [8.29, 8.752, 15.746], [6.71, 7.757, 7.857], [0.316, 5.029, 7.762], [7.86, 0.663, 9.362], [3.723, 9.428, 12.154], [4.504, 6.445, 7.955], [2.979, 3.756, 7.658], [7.799, 9.978, 10.463], [4.034, 10.134, 10.723], [9.61, 6.301, 9.564], [4.164, 3.02, 8.482], [8.918, 7.261, 13.264], [1.887, 3.47, 10.459], [4.05, 3.232, 5.334], [1.681, 5.984, 9.912], [5.555, 2.891, 5.918], [10.169, 1.192, 13.293], [9.461, 0.794, 8.765], [3.743, 1.508, 8.89], [9.966, 0.881, 7.235], [4.959, 8.461, 12.484], [0.534, 10.145, 6.922], [2.902, 4.169, 6.066], [2.411, 9.718, 8.662], [6.049, 6.369, 10.017], [6.595, 4.036, 5.406], [6.446, 3.434, 12.08], [0.008, 2.388, 6.958], [9.272, 4.288, 16.284], [10.535, 7.076, 12.974], [5.062, 2.131, 14.159], [9.529, 0.064, 12.282], [0.559, 6.25, 8.773], [9.084, 4.483, 6.005], [7.994, 10.033, 12.076], [1.488, 8.949, 7.576], [5.076, 3.596, 9.805], [8.576, 0.774, 6.425], [6.12, 1.372, 5.743], [6.996, 5.216, 7.706], [7.029, 0.372, 6.679], [1.455, 4.901, 11.118], [2.605, 8.134, 6.69], [6.599, 0.377, 8.304], [6.583, 7.89, 6.233], [2.44, 9.036, 17.044], [3.533, 9.074, 18.746], [7.288, 5.366, 22.341], [2.369, 0.118, 20.535], [5.23, 3.44, 18.269], [3.48, 8.864, 20.816], [9.071, 2.237, 13.888], [10.146, 3.616, 20.336], [7.026, 0.537, 12.851], [2.449, 5.194, 17.173], [9.327, 1.897, 18.514], [10.027, 3.788, 18.083], [4.845, 1.868, 22.305], [0.967, 8.83, 13.721], [0.893, 0.114, 21.922], [4.899, 0.118, 20.341], [10.094, 1.867, 22.296], [3.483, 1.867, 20.825], [8.73, 5.365, 20.813], [10.092, 5.37, 22.292], [7.289, 8.86, 22.341], [3.874, 0.077, 16.63], [2.037, 1.866, 22.349], [6.144, 0.112, 21.926], [4.896, 3.614, 20.341], [6.362, 5.085, 17.865], [2.228, 8.821, 12.184], [7.615, 3.613, 20.534], [5.144, 6.905, 18.015], [6.143, 7.112, 21.919], [0.732, 5.71, 17.963], [6.144, 3.614, 21.926], [8.731, 1.864, 20.818], [8.85, 5.359, 18.728], [3.349, 7.115, 17.045], [2.366, 3.616, 20.535], [6.684, 3.941, 14.976], [5.984, 8.715, 17.96], [10.143, 7.114, 20.33], [7.616, 0.114, 20.531], [8.45, 7.348, 16.659], [5.662, 6.517, 15.993], [7.0, 2.409, 13.649], [0.891, 3.615, 21.924], [5.14, -0.007, 18.244], [3.48, 5.367, 20.819], [2.035, 5.368, 22.343], [10.147, 0.119, 20.334], [8.818, 10.094, 16.466], [4.894, 7.113, 20.335], [7.288, 1.862, 22.345], [2.681, 1.838, 16.869], [1.382, 3.308, 17.414], [3.976, 3.65, 16.644], [9.946, -0.009, 18.062], [3.835, 5.25, 18.721], [1.308, 0.429, 17.313], [3.679, 1.881, 18.675], [6.174, 1.729, 18.0], [0.891, 7.115, 21.916], [8.897, 8.907, 18.81], [2.362, 7.116, 20.524], [4.846, 8.863, 22.291], [8.73, 8.864, 20.811], [7.531, 5.371, 16.046], [6.82, 8.826, 15.093], [7.614, 7.114, 20.524], [2.037, 8.862, 22.341], [9.785, 7.152, 18.255], [10.095, 8.866, 22.286], [4.844, 5.368, 22.296], [0.612, 8.543, 17.641], [2.119, 5.159, 15.219], [6.25, 7.026, 11.811], [0.599, 0.248, 14.199], [8.526, 6.06, 14.326], [4.234, 4.474, 14.279], [3.753, 10.421, 13.467], [5.203, 7.886, 14.612], [10.709, 4.741, 14.04], [2.271, 8.498, 15.076], [2.623, 2.056, 14.843]]}, "notes_on_the_results": {"known_limit": "Where our DFT code holds a lanthanide's 4f shell in the core, it uses pslibrary's PAW files with an added f projector. That projector was set by agreement with VASP, so a repeat in VASP isn't wholly independent. "}, "run_times": ["melt and quench of 2 cells with the learned potential PET-MAD, 64 runs (154 atoms): 2,997 to 4,966 s each on 4 vCPUs (AMD EPYC, Intel Xeon).", "r²SCAN relaxation in our DFT code, 128 runs (154 atoms): 98 to 805 s each on 16 vCPUs (AMD EPYC, Intel Xeon).", "HSE06 single point in our DFT code, 4 runs (154 atoms): 372 to 585 s each on 16 vCPUs (AMD EPYC)."]}